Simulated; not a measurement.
{"formula": "Ca3Ag4In4", "space_group": "Immm", "property": "orbital make-up of the electronic states", "method": {"name": "r²SCAN, with Löwdin's projections of the states", "program": "our DFT code", "known_error": "In our tests on 61 crystals, our DFT code and VASP agreed within 0.05 eV on a centre and 1 point on a share nine times in ten, but another choice of orbitals often changes a share by 10 to 60% of itself, and typically moves a centre by 0.1 eV, or by 0.3 for an early metal's d and 0.7 for a metal's p."}, "notes": ["Our DFT code projects the states on free atoms' orbitals, made orthogonal by Löwdin's method, and our own script averages over energy, so counts and shares are approximate.", "A shell's centre is the mean energy of the middle 80% of its filled states, over all its element's atoms, and its marks are the means around their 10% and 90% points. Its count includes its share of the bonds, so a formally empty shell has one too.", "Energies are from the Fermi level, and states are counted down to −12 eV, or −17 for In 5s and In 5p. A shell may have gaps between its marks, so its centre is a mean and needn't be a level. Weight in a distant band can pull a mark far out, and the centre too.", "Densities of states are of both spins, and are converged to about 5%, except beside narrow peaks and in dips. Those at the Fermi level are averaged over about 0.1 eV, so beside a steep edge they take in its tail.", "The rest of the states lies in shells that aren't named, such as most elements' outer s, or in no orbital, as between the atoms. Most metals' empty p shells aren't projected on, so their neighbours' counts and shares take in part of that weight.", "The empty d shell of Ca is projected on for the shares, and not for the counts.", "The d shell of Ca is wide enough to take in part of the neighbours' states, so its weight at the Fermi level can be too high.", "These states are calculated without spin–orbit coupling, which would split In 5p."], "structure": {"cell": {"a": 4.546, "b": 7.727, "c": 15.301}, "sites": [["Ca", "2a", 0, 0, 0], ["Ca", "4j", 0.5, 0, 0.3743], ["Ag", "4h", 0, 0.1825, 0.5], ["Ag", "4i", 0, 0, 0.2178], ["In", "8l", 0, 0.3026, 0.3294]], "relaxed_in": "r²SCAN", "starting_structure": "a calculated one from the Alexandria database"}, "values": {"filled_shells": {"Ag 4d": {"electrons_per_atom": 9.8, "centre_eV": -5.27, "lower_mark_eV": -5.8, "upper_mark_eV": -4.6}, "In 5s": {"electrons_per_atom": 1.4, "centre_eV": -5.59, "lower_mark_eV": -8.1, "upper_mark_eV": -1.5}, "In 5p": {"electrons_per_atom": 2.7, "centre_eV": -2.55, "lower_mark_eV": -6.1, "upper_mark_eV": -0.5}}, "states_at_the_fermi_level_per_eV_per_atom": 0.44, "mean_states_per_eV_per_atom_in_ranges_from_the_fermi_level": {"−1.5 to 0 eV": 0.4, "−0.3 to 0 eV": 0.39, "0 to 0.3 eV": 0.48, "0 to 1.5 eV": 0.44}, "shares_at_the_fermi_level_percent": {"In 5p": 39, "Ca 3d": 28, "In 5s": 6, "Ag 4d": 4, "the rest": 24}, "states_at_the_fermi_level_per_eV_per_atom_of_its_element": {"Ca 3d": 0.45, "Ag 4d": 0.043, "In 5s": 0.071, "In 5p": 0.47}}, "ground_state": {"method": "r²SCAN", "program": "our DFT code", "energy_above_hull_meV_per_atom": 41, "magnetic_order": "none"}, "notes_on_the_results": {"notes": ["Within 1.5 eV of the Fermi level the density of states, per eV and atom and averaged over about 0.1 eV, is highest (0.57) at +0.50 eV. Within 1.5 eV of the Fermi level it is lowest (0.35) at +1.45 eV."]}, "run_times": {"this_property": ["Our DFT code, r²SCAN single point with density of states, 2 runs (11 atoms, 8×8×8 k-mesh, 15×15×15 k-mesh for the density of states): 61 to 73 s each on 16 vCPUs (AMD EPYC).", "Of these, the runs added for the analysis of the shells (methods run: r²SCAN) used 19 vCPU-minutes.", "Of these, the runs added for the analysis of the Fermi level (methods run: r²SCAN) used 16 vCPU-minutes.", "A calculation may also rest on runs that weren't added for it."]}}